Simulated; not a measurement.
{"formula": "SrMnSn", "space_group": "P4/nmm", "property": "relaxed structure and formation energy", "method": {"name": "r²SCAN", "program": "dft", "known_error": "On alloys and other crystals with few anions or none in our tests, it missed measured formation enthalpies by 0.05 eV per atom and volumes by 1.5% on average. Its competing phases and elements may have used one too. Put on one zero, their energies agreed within 0.13 meV per atom in nine of ten, but about one magnetic run in fifty ended in another state."}, "notes": ["A learned potential took the relaxation's first steps, and DFT finished it. No distortion of lower symmetry was looked for, except any that an order of spins or orbitals brings, so the crystal may be unstable against one.", "The values with spin–orbit coupling rest on a further run, with no atom moved and the spins started along c. All the others leave it out.", "The hull is built from a list of measured and predicted phases of these elements, in the same method. Most of those were relaxed by a learned potential and then loosely by DFT, which in a few left the potential's cell as it was.", "In our tests the cohesive energies of 22 transition metals missed by 0.4 eV per atom on average, and a compound carries its elements' errors in proportion.", "Our list of phases has no other structure of this formula, so none was compared.", "Its gap is called direct or indirect in the zone of the magnetic cell, which is twice as large as the crystal's primitive cell and folds its bands.", "Its two gaps alone don't show whether spin–orbit coupling has inverted the bands.", "r²SCAN can choose the wrong magnetic order, or give one to a crystal that really has none."], "caution": "Some of these results are doubtful; see the notes after them.", "values": {"formation_energy_eV_per_atom": -0.543, "energy_above_hull_meV_per_atom": 0, "cohesive_energy_eV_per_atom": 3.3, "band_gap_eV": 0.1, "gap_is_direct": false, "least_direct_gap_eV": 0.13, "density_g_per_cm3": 5.15, "volume_Å3_per_atom": 28.06, "magnetic_order": "antiferromagnetic", "kind_of_order_is_decided_in_this_method": true, "net_moment_μB_per_formula_unit": 0.0, "formation_energy_with_spin_orbit_eV_per_atom": -0.544, "band_gap_with_spin_orbit_eV": 0.07, "dimensions_of_bonding": 3, "is_polar": false, "nearest_neighbours_Å": {"Mn–Sn": 2.85, "Sr–Sn": 3.42}, "neighbours": {"Sr": "5 Sn (4 at 3.42 and 1 at 3.57 Å), 4 Mn at 3.43 Å and 4 Sr at 4.26 Å [1 more Sn at 4.13 Å]", "Mn": "4 Sn at 2.85 Å, 4 Mn at 3.31 Å and 4 Sr at 3.43 Å", "Sn": "4 Mn at 2.85 Å and 5 Sr (4 at 3.42 and 1 at 3.57 Å) [1 more Sr at 4.13 Å]"}, "lowest_mixture_of_other_formulas": [{"formula": "SrSn", "space_group": "Cmcm", "share_of_atoms": 0.667, "formation_energy_eV_per_atom": -0.795, "structure_is_from": "the Materials Project"}, {"formula": "Mn", "share_of_atoms": 0.333}], "energy_above_that_mixture_meV_per_atom": -13}, "measured": ["Measured at an unlisted temperature: a = 4.650 Å and c = 7.740 Å (Dascoulidou et al., Zeitschrift für anorganische und allgemeine Chemie 624, 119, 1998; COD 1539691). The relaxed volume is 0.6% larger. In the measured cell, the relaxed fractional coordinates put every atom within 0.04 Å of its measured place.", "Measured: volume 28.01 Å³/atom (diffraction).", "Measured: volume 27.89 Å³/atom (diffraction)."], "structure": {"origin_choice": 2, "cell": {"a": 4.675, "c": 7.704}, "sites": [["Sr", "2c", 0.25, 0.25, 0.3255], ["Mn", "2a", 0.75, 0.25, 0], ["Sn", "2c", 0.25, 0.25, 0.7891]], "relaxed_in": "r²SCAN", "before_relaxation": {"source": "a measured one from the Crystallography Open Database", "space_group": "P4/nmm", "origin_choice": 2, "cell": {"a": 4.65, "c": 7.74}, "sites": [["Sr", "2c", 0.25, 0.25, 0.3298], ["Mn", "2a", 0.75, 0.25, 0], ["Sn", "2c", 0.25, 0.25, 0.7855]]}}, "notes_on_the_results": {"notes": ["The formation energy is relative to fcc Sr (ferromagnetic in r²SCAN, unlike the real metal; the moments lower it by about 8 meV per atom), antiferromagnetic δ-Mn (lower in r²SCAN than its usual form) and grey Sn.", "The relaxed crystal is itself among the listed phases, one from the Materials Project, and the Materials Project or the COD lists a sample in its space group.", "Calculated moments can open a gap as narrow as this crystal's in one that is really a metal, as r²SCAN's do in TaSe₂, though a real gap may also be wider."]}, "run_times": {"relaxation_and_ground_state": ["r²SCAN single point, 10 runs (spin-polarised): from 8 s (12 atoms, 32 k-points) to 21 s (6 atoms, 512 k-points) on 4 vCPUs (AMD EPYC), summing to 2.3 min.", "r²SCAN single point, 4 runs (12 atoms, spin-polarised, light settings): from 8 s (147 k-points) to 10 s (150 k-points) on 16 vCPUs (AMD EPYC), summing to 35 s.", "r²SCAN relaxation, 2 runs (spin-polarised): 9 s (12 atoms, 50 k-points, 5 steps) and 10 s (6 atoms, 216 k-points, 6 steps) on 16 vCPUs (AMD EPYC).", "r²SCAN single point with band energies (12 atoms, 128 k-points, bands at 57 k-points, spin-polarised): 13 s on 16 vCPUs (AMD EPYC).", "r²SCAN single point with band energies, 2 runs (12 atoms, 128 k-points, spin-polarised): 16 s (bands at 6 k-points) and 16 s (bands at 3 k-points) on 4 vCPUs (AMD EPYC).", "r²SCAN+SOC single point with band energies, 2 runs (12 atoms, 32 k-points): 56 s (bands at 10 k-points) and 4.0 min (with a search for the band edges over many further k-points) on 16 vCPUs (AMD EPYC).", "Together these used 1.8 vCPU-hours."]}}